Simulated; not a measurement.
{"formula": "Ta4Ni5Sn5", "space_group": "I-4", "property": "relaxed structure and formation energy", "method": {"name": "r²SCAN", "program": "dft", "known_error": "On alloys and other crystals with few anions or none in our tests, it missed measured formation enthalpies by 0.05 eV per atom and volumes by 1.5% on average. Its competing phases and elements may have used any of our builds. Put on one zero, their energies agreed within 0.13 meV per atom in nine of ten, but about one magnetic run in fifty ended in another state."}, "notes": ["A learned potential took the relaxation's first steps, and DFT finished it. No distortion of lower symmetry was looked for, except any that an order of spins or orbitals brings, so the crystal may be unstable against one.", "The values with spin–orbit coupling rest on a further run, with no atom moved. All the others leave it out.", "The hull is built from a list of measured and predicted phases of these elements, in the same method. Most of those were relaxed by a learned potential and then loosely by DFT, which in a few left the potential's cell as it was.", "In our tests the cohesive energies of 22 transition metals missed by 0.4 eV per atom on average, and a compound carries its elements' errors in proportion.", "A label such as Ni1 counts that element's sites, in the structure's order.", "The formation energy is relative to bcc Ta, ferromagnetic fcc Ni and grey Sn.", "Our list of phases has no other structure of this formula, so none was compared.", "In an intermetallic compound, boride, carbide or silicide of a transition metal, the gap in r²SCAN can be too wide as well as too narrow."], "caution": "Some of these results are doubtful; see the notes after them.", "values": {"formation_energy_eV_per_atom": -0.241, "energy_above_hull_meV_per_atom": 0, "cohesive_energy_eV_per_atom": 5.34, "band_gap_eV": 0.63, "gap_is_direct": false, "least_direct_gap_eV": 0.97, "density_g_per_cm3": 10.32, "volume_Å3_per_atom": 18.52, "magnetic_order": "none", "formation_energy_with_spin_orbit_eV_per_atom": -0.239, "band_gap_with_spin_orbit_eV": 0.62, "least_direct_gap_with_spin_orbit_eV": 0.93, "dimensions_of_bonding": 3, "is_polar": false, "nearest_neighbours_Å": {"Ta–Ni": 2.47, "Ni–Sn": 2.53}, "neighbours": {"Ta": "4 Ni at 2.47 to 2.57 Å and 6 Sn at 2.93 to 3.14 Å", "Ni1": "4 Ta at 2.57 Å and 4 Sn at 2.64 Å", "Ni2": "3 Ta (1 at 2.47, 1 at 2.51 and 1 at 2.53 Å) and 4 Sn at 2.53 to 2.61 Å", "Sn1": "4 Ni at 2.61 Å and 4 Ta at 2.95 Å", "Sn2": "4 Ni at 2.53 to 2.64 Å and 5 Ta at 2.93 to 3.14 Å"}, "shortest_distances_of_other_pairs_Å": {"Sn–Sn": 3.9}, "lowest_mixture_of_other_formulas": [{"formula": "NiSn", "space_group": "P6_3/mmc", "share_of_atoms": 0.429, "formation_energy_eV_per_atom": -0.21}, {"formula": "Ta2Ni", "space_group": "I4/mcm", "share_of_atoms": 0.429, "formation_energy_eV_per_atom": -0.253, "structure_is_from": "the Materials Project"}, {"formula": "Sn", "share_of_atoms": 0.143}], "energy_above_that_mixture_meV_per_atom": -43}, "structure": {"cell": {"a": 9.344, "c": 5.94}, "sites": [["Ta", "8g", 0.0981, 0.1995, 0.2542], ["Ni", "2a", 0, 0, 0], ["Ni", "8g", 0.1078, 0.7136, 0.4771], ["Sn", "2c", 0, 0.5, 0.25], ["Sn", "8g", 0.0898, 0.2192, 0.7566]], "relaxed_in": "r²SCAN", "before_relaxation": {"source": "a calculated one from the Open Quantum Materials Database", "space_group": "I-4", "cell": {"a": 9.407, "c": 5.971}, "sites": [["Ta", "8g", 0.0987, 0.1998, 0.2538], ["Ni", "2a", 0, 0, 0], ["Ni", "8g", 0.1073, 0.7135, 0.4778], ["Sn", "2c", 0, 0.5, 0.25], ["Sn", "8g", 0.0896, 0.2184, 0.7569]]}}, "notes_on_the_results": {"notes": ["With a gap as narrow as this crystal's, r²SCAN can put the wrong valley lowest, as it does in Ge.", "The relaxed crystal is itself among the listed phases, one from OQMD.", "No moments survive from a start with parallel spins.", "The band gap is indirect, from the zone-boundary point k = (0.5, 0, 0.5) to the zone-boundary point k = (1, 0, 0). The least direct gap lies at the zone-boundary point k = (1, 0, 0). Here k is in the reciprocal axes of the conventional cell."]}, "run_times": {"relaxation_and_ground_state": ["The learned potential PET-OMat, first guess at the structure, which DFT may not use (14 atoms): 7 s on 4 vCPUs (AMD EPYC).", "r²SCAN single point, 4 runs (14 atoms): from 13 s (45 k-points) to 35 s (192 k-points) on 4 vCPUs (AMD EPYC), summing to 88 s.", "r²SCAN relaxation (14 atoms, 81 k-points, 5 steps): 16 s on 16 vCPUs (AMD EPYC).", "r²SCAN single point with band energies, 2 runs (14 atoms, 96 k-points): 15 s (bands at 49 k-points) and 28 s (bands at 92 k-points) on 16 vCPUs (AMD EPYC).", "r²SCAN single point with band energies (14 atoms, 96 k-points, bands at 13 k-points): 27 s on 4 vCPUs (AMD EPYC).", "r²SCAN+SOC single point with band energies (14 atoms, 45 k-points, bands at 9 k-points): 17 s on 16 vCPUs (AMD EPYC).", "Together these used 28 vCPU-minutes."]}}